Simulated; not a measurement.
{"formula": "Cu(PF6)F", "space_group": "Imma", "property": "magnetic ground state among collinear orders", "method": {"name": "r²SCAN+U (U = 3 eV on Cu)", "program": "dft", "known_error": "It can choose the wrong order, or give one to a crystal that really has none, and on three antiferromagnets of divalent Cu in our tests, r²SCAN with a U made the strongest coupling 1.3 to 1.9 times the measured one. Its competing phases and elements may have used any of our builds. Put on one zero, their energies agreed within 0.13 meV per atom in nine of ten, but about one magnetic run in fifty ended in another state."}, "notes": ["The moments are spins alone, and a site's is that within a sphere whose radius is about 0.4 of its atom's shortest bond.", "In our tests on five chlorides and bromides, the gap in r²SCAN with a U was up to 1.5 eV too narrow. We have tested no fluoride, whose gap may be several eV too narrow."], "caution": "Some of these results are doubtful; see the notes after them.", "structure": {"cell": {"a": 6.822, "b": 10.39, "c": 6.559}, "sites": [["Cu", "4c", 0.25, 0.25, 0.25], ["P", "4a", 0, 0, 0], ["F", "4e", 0, 0.25, 0.3568], ["F", "8h", 0, -0.0208, 0.2381], ["F", "16j", 0.1703, 0.1105, 1.0232]], "relaxed_in": "r²SCAN+U (U = 3 eV on Cu)", "starting_structure": "a calculated one from the Open Quantum Materials Database"}, "values": {"magnetic_order": "antiferromagnetic", "kind_of_order_is_decided_in_this_method": true, "net_moment_μB_per_formula_unit": 0.0, "site_moments_μB": {"Cu": [0.8, -0.8]}, "list_of_orders": [{"order": "the ground state's order (spins opposed in all of the Cu–Cu pairs at 3.41 Å, all at 6.14 Å and none at 6.56 Å)", "energy_meV_per_magnetic_atom": -13.3}, {"order": "spins opposed in all of the Cu–Cu pairs at 3.41 Å, half at 6.14 Å and all at 6.56 Å", "energy_meV_per_magnetic_atom": -13.3}, {"order": "spins opposed in all of the Cu–Cu pairs at 3.41 Å, none at 6.14 Å and none at 6.56 Å", "energy_meV_per_magnetic_atom": -13.3}, {"order": "spins opposed in half of the Cu–Cu pairs at 3.41 Å, half at 6.14 Å and none at 6.56 Å", "energy_meV_per_magnetic_atom": -6.4}, {"order": "parallel spins", "energy_meV_per_magnetic_atom": 0}]}, "ground_state": {"method": "r²SCAN+U", "program": "dft", "energy_above_hull_meV_per_atom": 13}, "notes_on_the_results": {"notes": ["By their coarse meshes of k-points, the list's energies can be several meV off.", "The crystal's relaxation moved far from the starting structure.", "Spins are opposed in all of the Cu–Cu pairs at 3.41 Å. The spins form alternating (110) layers, 2.9 Å apart.", "This is the lowest state found from 14 collinear starts. The list's distances and energies, per Cu, are from rougher runs with fewer k-points, on the structure relaxed from parallel spins. With the full k-points, and relaxed only where that promised a gain, this state lies 13.3 meV per Cu below parallel spins. Relaxing this order promised next to no gain, so its structure is the one to which the parallel start relaxed. The list leaves out further states, from −6.4 up.", "The electrons with a U may settle in several states, and this is the lowest that a search found in this cell."]}}